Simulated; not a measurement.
{"formula": "MgHg2Se2S", "space_group": "Cmc2_1", "property": "band gap under pressure", "method": {"name": "r²SCAN+rVV10, from cells of slightly less and more volume with the shape and atoms relaxed, at 0 K", "program": "dft", "known_error": "In our tests of r²SCAN on nine mostly stiff crystals without moments, the gap's dE/d ln V was on average 1.0 eV from the measured one and its dE/dP 7 meV per GPa, though a soft crystal's error per GPa can be many times that."}, "notes": ["The slopes leave out spin–orbit coupling, which can change them.", "The remaining notes are on the crystal's structure and ground state.", "Without spin–orbit coupling, a narrow gap in r²SCAN+rVV10 of a compound of Sb, Te, Hg or Tl can be too wide as well as too narrow."], "values": {"gap_slope_with_pressure_meV_per_GPa": 39.5, "gap_slope_with_log_volume_eV": -2.16, "least_direct_gap_slope_with_log_volume_eV": -2.16, "hydrostatic_bulk_modulus_GPa": 54.7}, "structure": {"cell": {"a": 12.689, "b": 7.304, "c": 6.915}, "sites": [["Mg", "4a", 0, 0.1529, 0], ["Hg", "8b", 0.1619, 0.3232, 0.4789], ["Se", "8b", 0.1591, 0.3288, 0.8652], ["S", "4a", 0, 0.1498, 0.3524]], "relaxed_in": "r²SCAN+rVV10", "starting_structure": "a calculated one from the Alexandria database"}, "ground_state": {"method": "r²SCAN+rVV10", "program": "dft", "energy_above_hull_meV_per_atom": 85, "band_gap_eV": 0.76, "band_gap_with_spin_orbit_eV": 0.71, "magnetic_order": "none"}, "notes_on_the_results": {"notes": ["With 2% less and more volume (steps of 0.02 in ln V), and the shape and atoms relaxed, the pressure changes by +1.14 and −1.04 GPa, which is a bulk modulus of 54.7 GPa. Each 1% of volume changes a by 0.35%, b by 0.34% and c by 0.31%.", "The r²SCAN+rVV10 gap changes by +43 meV when squeezed and by −43 meV when stretched, so dE/d ln V is −2.16 eV and dE/dP is 39.5 meV per GPa.", "The gap stays direct, so the least direct gap has nearly the same slope."]}, "run_times": {"this_property": ["r²SCAN+rVV10 relaxation in a fixed cell, 8 runs (12 atoms, 120 k-points): from 22 s (3 steps) to 39 s (4 steps) on 16 vCPUs (AMD EPYC), summing to 3.8 min.", "r²SCAN+rVV10 single point with band energies, 3 runs (12 atoms, bands at 39 k-points): from 14 s to 17 s (both of those: 72 k-points) on 16 vCPUs (AMD EPYC), summing to 48 s.", "Together these used 74 vCPU-minutes."]}}